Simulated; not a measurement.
{"formula": "Zr(HPO3)2", "space_group": "P-3", "property": "effective masses", "method": {"name": "r²SCAN+rVV10 without spin–orbit coupling or phonons, as the bare bands' conductivity masses, averaged over each edge's carriers at 300 K", "program": "The DFT code and BoltzTraP2 26.3.1", "known_error": "In our tests against HSE06 with spin–orbit coupling, r²SCAN's mean masses were 8% off for the electrons of 12 semiconductors and 13% off for the holes of nine, which were mostly too light."}, "notes": ["A carrier's mass is the harmonic mean over directions.", "The distance to the next band is the least at one k-point, among the states within 0.1 eV of the edge.", "The remaining notes are on the crystal's structure and ground state.", "The gap in r²SCAN+rVV10 is typically 20 to 30% too narrow, by our tests."], "values": {"electron_mass_mₑ": 1.3, "electron_masses_by_direction_mₑ": {"in the ab plane": 0.96, "along c": 4.0}, "electron_density_of_states_mass_mₑ": 1.4, "effective_density_of_conduction_states_at_300_K_per_cm3": 4.2e+19, "conduction_bottom_at": "Γ", "distance_to_the_next_conduction_band_eV": 0.24, "hole_mass_mₑ": 2.8, "hole_masses_by_direction_mₑ": {"in the ab plane": 2.0, "along c": 18}, "hole_density_of_states_mass_mₑ": 4.7, "effective_density_of_valence_states_at_300_K_per_cm3": 2.5e+20, "valence_top_at": "Γ", "distance_to_the_next_valence_band_eV": 0.21}, "structure": {"cell": {"a": 5.433, "c": 5.295}, "sites": [["Zr", "1a", 0, 0, 0], ["H", "2d", "1/3", "2/3", 0.4294], ["P", "2d", "1/3", "2/3", 0.6927], ["O", "6g", 0.1452, 0.3597, 0.7771]], "relaxed_in": "r²SCAN+rVV10", "starting_structure": "a calculated one from the Materials Project"}, "ground_state": {"method": "r²SCAN+rVV10", "program": "dft", "energy_above_hull_meV_per_atom": 0, "magnetic_order": "none"}, "run_times": {"this_property": ["r²SCAN+rVV10 single point with band energies, 4 runs (11 atoms, 81 k-points): from 6 s (bands at 90 k-points) to 10 s (bands at 320 k-points) on 16 vCPUs (AMD EPYC), summing to 33 s.", "r²SCAN+rVV10 single point with band energies, 2 runs (11 atoms, 81 k-points): 6 s (bands at 1 k-point) and 11 s (bands at 69 k-points) on 4 vCPUs (AMD EPYC).", "BoltzTraP2, band interpolation and Boltzmann transport (11 atoms, 5 bands, 415 irreducible k-points): 10 s on 4 vCPUs (AMD EPYC).", "Together these used 11 vCPU-minutes."]}}